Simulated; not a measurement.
{"material": "amorphous InGaZnO₄", "defect": "Hf in place of In", "method": "These results are calculated by density functional theory, in the hybrid HSE06 unless a key names another functional. The film is modelled by 6 periodic cells, with no surface, which were chosen from 8 for a low energy and a wide gap. First the learned potential PET-MAD-S 1.6 quenched them from the melt at about 60 K/ps, with springs to keep hot anions from pairing. r²SCAN then aged each by keeping whichever of over 100 local disturbances lowered it, and r²SCAN+rVV10 relaxed it to zero stress. Plain r²SCAN then relaxed its atoms once more. Each site is a random In atom of a cell. The film only relaxes about the defect, and isn't melted or annealed with it, so an impurity that was there during growth may be bonded otherwise. Our plane-wave PAW DFT code relaxed each charge at fixed volume and spin, first in r²SCAN (500 eV) from distorted starts and from the neighbouring charges' structures, and then in HSE06 (450 eV) from the best of those, at the k-point (¼, ¼, ¼), with Γ too for the band edges. Spin–orbit coupling and zero-point motion are left out. Charged cells have Kumagai and Oba's correction, and vertical levels that of Gake et al., both in our own code, with the film's dielectric constants from perturbation theory in r²SCAN, at Γ in one to three of its cells.", "known_error": "In our tests, mostly on vacancies, H and main-group guests in oxides and nitrides, a site's thermodynamic level in HSE06 moved by 0.05 eV in VASP at the same structures (root mean square), by 0.2 in a cell four times as large, and by 0.2 with 60% more starts, which moved a mean of six sites by 0.1. Most hardly moved, and a few by 1 eV or more. Those starts moved HSE06's vertical levels by 0.4 eV, and formation energies in both HSE06 and r²SCAN by 0.2, apart from two sites in Si₃N₄. Where we compared them, HSE06's gaps of such cells lay from about 1.5 eV under measured ones (SiO₂ and AlN) to about 1 over (Nb₂O₅), so whether a level near an edge is in a real film's gap isn't settled.", "check_against_measurements": "In HSE06, eleven vertical levels in amorphous oxides were 0.9 eV from measured absorption, photoemission and detrapping energies (root mean square), which misses our bar of 0.6, though an absorption also has the attraction that these leave out. The error in a change was 1.2 eV, against 2.1 for predicting none. HSE06's thermodynamic levels in two silicate glasses failed against redox potentials in melts: under 80% of pairs were in order, and changes were worse than predicting none. A melt compensates each charge and these cells don't, and the errors follow the defect's charge, by about 1 eV for each unit.", "definitions": "A level is the Fermi level at which two relaxed charges are equal in energy, whatever barrier lies between them. A vertical level keeps the atoms of its first charge, and has no attraction between electron and hole. Each method's edges are its own highest filled and lowest empty levels of the same cell with nothing added. They can be tail states, and they and the film's own traps can lie on the miscoordinated atoms that a fast quench leaves. U is the level at which a charge gains an electron less that at which it loses one. It is given only at sites where every carrier is on or beside the defect, and the spin on the Hf changes in both steps with no bond between anions made or broken, so its mean needn't be the difference of the mean levels. A carrier counts as spread if under about half of it lies in a sphere of 15 atoms' volume. So small a cell can't hold a shallow, hydrogen-like state. A state with no unpaired electron is spin-restricted. Each method has its own state of each charge, which is the lowest that it found, except that one with a spread carrier has to be 0.7 eV lower to count, and one with a carrier trapped elsewhere 0.5 eV. Charges that weren't tried can be lower, as the film itself can trap further carriers. A bond is any contact within 0.45 Å of the covalent radii's sum that no third atom bridges at over 80°. Formation energies have the Fermi level at the method's own valence edge, and exchange atoms with hcp Hf and tetragonal In. They leave out what the glass itself gained, where undoing the defect shows a gain. If the Hf held all the change, its formal valence would be the charge plus 3. An atom's spin or share is that in its Voronoi cell.", "charges_tried": ["+1", "0", "−1"], "site": "4 of 6", "place_angstrom": [6.26, 4.55, 12.26], "bonds_of_the_In_that_was_there_in_r2scan": "O at 2.03, O at 2.05, O at 2.16, O at 2.18, O at 2.42, O at 2.49 Å", "the_host_cells_atoms_by_number_of_bonds_in_r2scan": {"Ga": {"4": 9, "5": 5, "6": 1}, "In": {"5": 5, "6": 10}, "O": {"3": 24, "4": 36}, "Zn": {"4": 11, "5": 4}}, "structure_before_relaxing_made_from_the_r2scan_host": {"lattice_angstrom": [[10.903, -0.011, -0.027], [-0.012, 10.698, -0.102], [-0.027, -0.1, 10.955]], "positions_angstrom": {"Ga1": [5.69, 5.49, 4.15], "Ga2": [9.83, 1.01, 4.79], "Ga3": [9.52, 4.23, 11.1], "Ga4": [4.11, -0.54, 3.29], "Ga5": [3.78, 9.61, 0.17], "Ga6": [2.34, 6.7, 9.95], "Ga7": [9.78, 8.36, 5.24], "Ga8": [8.16, 7.44, -0.08], "Ga9": [10.02, 4.22, 5.88], "Ga10": [1.46, 1.82, 6.13], "Ga11": [1.55, 4.39, 7.52], "Ga12": [-0.01, 6.71, 0.47], "Ga13": [7.14, 2.9, 5.71], "Ga14": [5.01, 8.21, 5.47], "Ga15": [5.27, 1.11, 8.09], "In16": [8.59, 1.51, 8.51], "In17": [2.72, 9.09, 8.07], "In18": [7.21, 10.22, 10.59], "In19": [3.75, 6.66, 1.92], "In20": [1.58, 0.93, 1.96], "In21": [7.14, 10.53, 5.3], "In22": [9.68, 1.56, 0.81], "In23": [7.26, 4.57, 8.95], "In24": [11.16, 9.44, 10.3], "In25": [0.88, 8.36, 2.6], "In26": [9.12, 5.59, 3.28], "In27": [4.13, 5.8, 7.1], "In28": [4.2, 4.17, -1.23], "In29": [3.87, 2.98, 3.33], "O30": [9.85, 7.59, 10.16], "O31": [3.21, 2.49, 10.66], "O32": [10.76, 5.06, 7.33], "O33": [8.02, 0.63, 1.49], "O34": [9.54, 3.87, 1.92], "O35": [7.96, 1.67, 4.49], "O36": [6.08, 3.6, 10.45], "O37": [9.01, 0.54, 6.68], "O38": [3.69, 0.23, 8.37], "O39": [5.23, 7.38, 3.78], "O40": [9.3, 10.7, 9.89], "O41": [10.69, 9.85, 1.39], "O42": [1.63, 2.57, 7.81], "O43": [3.7, 7.79, 6.78], "O44": [4.45, 4.93, 2.85], "O45": [3.91, 9.66, 4.97], "O46": [2.21, 10.51, 0.02], "O47": [7.72, 8.63, 1.25], "O48": [5.56, 3.63, 4.93], "O49": [2.52, 4.99, 6.0], "O50": [9.61, 8.48, 7.1], "O51": [2.04, 9.99, 3.12], "O52": [8.32, 4.37, 5.25], "O53": [5.74, 2.71, 2.07], "O54": [2.07, 6.73, 3.03], "O55": [0.3, 5.04, -0.19], "O56": [-0.04, 4.95, 4.36], "O57": [3.71, 8.11, 9.82], "O58": [3.05, 5.4, 11.16], "O59": [10.59, 1.43, 3.07], "O60": [8.25, 6.23, 7.98], "O61": [0.65, 8.06, 4.85], "O62": [8.11, 5.48, 10.88], "O63": [6.79, 0.59, 8.94], "O64": [1.24, 7.59, 8.7], "O65": [5.65, 6.68, 0.85], "O66": [0.68, 2.01, 0.3], "O67": [3.73, 1.06, 2.41], "O68": [1.96, 3.17, 2.44], "O69": [5.79, 6.15, 5.9], "O70": [6.55, 8.85, 6.33], "O71": [7.79, 3.18, 7.49], "O72": [5.41, 5.67, 8.77], "O73": [10.7, 2.55, 5.58], "O74": [2.7, 5.26, 8.66], "O75": [1.02, 10.36, 8.58], "O76": [4.71, 2.93, 8.02], "O77": [8.9, 2.84, 10.13], "O78": [7.13, 5.43, 2.98], "O79": [0.73, 0.15, 5.84], "O80": [7.06, 8.27, 9.62], "O81": [9.15, 9.87, 4.26], "O82": [2.93, 2.13, 5.09], "O83": [6.08, 10.27, 3.39], "O84": [8.66, 7.05, 4.75], "O85": [10.09, 7.01, 2.05], "O86": [5.94, 1.32, 6.31], "O87": [4.17, 8.82, 1.79], "O88": [1.47, 7.77, 0.44], "O89": [5.23, 10.69, 0.02], "Zn90": [7.69, 8.19, 7.76], "Zn91": [10.29, 6.86, 8.16], "Zn92": [1.55, 6.1, 4.72], "Zn93": [0.2, 3.35, 3.21], "Zn94": [1.78, 3.77, 0.58], "Zn95": [10.51, 10.23, 7.29], "Zn96": [5.43, 7.18, 9.97], "Zn97": [4.33, 2.7, 6.2], "Zn98": [8.96, 9.74, 2.29], "Zn99": [1.98, 9.57, 5.04], "Zn100": [7.74, 6.07, 6.13], "Zn101": [6.83, 1.35, 2.84], "Zn102": [2.18, 1.23, 9.48], "Zn103": [4.72, 1.74, 0.7], "Zn104": [6.16, 8.3, 2.34], "Hf105": [6.26, 4.55, 12.26]}}, "gap_in_hse06_ev": 2.78, "gap_in_r2scan_ev": 1.63, "levels": [{"charges": "+1/0", "above_valence_edge_in_hse06_ev": null, "below_conduction_edge_in_hse06_ev": null, "notes_on_hse06": ["Here there is no value, as a carrier is spread over the cell at charge 0."]}, {"charges": "0/−1", "above_valence_edge_in_hse06_ev": null, "below_conduction_edge_in_hse06_ev": null, "notes_on_hse06": ["Here there is no value, as a carrier is spread over the cell at charge 0 and −1."]}], "states_in_hse06": [{"charge": "+1", "unpaired_electrons": 0, "lowest_of_the_charges_tried_at_fermi_levels": "throughout the gap", "formation_energy_in_r2scan_ev": -6.95, "correction_included_in_hse06_ev": 0.27, "bonds_of_the_added_Hf": "O at 1.99, O at 2.02, O at 2.04, O at 2.09, O at 2.21, O at 2.37 Å", "unpaired_electrons_tried_in_either_method": [0], "starts": {"HSE06": 2, "r²SCAN": 6}, "largest_force_ev_per_angstrom": 0.034, "relaxed_positions_of_atoms_that_moved_over_0.15_angstrom": {"O44": [4.58, 4.9, 2.71], "O65": [5.6, 6.53, 0.79], "Zn104": [6.17, 8.44, 2.44]}}, {"charge": "0", "unpaired_electrons": 1, "carriers": "some spread over the cell", "bonds_of_the_added_Hf": "O at 1.99, O at 2.02, O at 2.04, O at 2.10, O at 2.21, O at 2.35 Å", "atoms_with_most_spin": [{"atom": "In17", "spin": 0.04, "from_the_added_atom_angstrom": 7.1, "bonds": "O at 2.08, O at 2.08, O at 2.18, O at 2.21, O at 2.24 Å"}], "unpaired_electrons_tried_in_either_method": [1], "starts": {"HSE06": 3, "r²SCAN": 9}, "largest_force_ev_per_angstrom": 0.023, "relaxed_positions_of_atoms_that_moved_over_0.15_angstrom": {"O44": [4.57, 4.91, 2.71], "O62": [8.03, 5.45, 11.02], "O65": [5.59, 6.54, 0.79], "Zn104": [6.17, 8.46, 2.44]}}, {"charge": "−1", "unpaired_electrons": 0, "carriers": "some spread over the cell", "bonds_of_the_added_Hf": "O at 1.99, O at 2.01, O at 2.04, O at 2.10, O at 2.21, O at 2.33 Å", "other_minima": [{"uncorrected_energy_over_this_in_hse06_ev": 0.51, "unpaired_electrons": 2}], "unpaired_electrons_tried_in_either_method": [0, 2], "starts": {"HSE06": 4, "r²SCAN": 12}, "largest_force_ev_per_angstrom": 0.022, "relaxed_positions_of_atoms_that_moved_over_0.15_angstrom": {"O44": [4.57, 4.92, 2.71], "O62": [8.02, 5.45, 11.04], "O65": [5.59, 6.54, 0.78], "Zn104": [6.17, 8.47, 2.44]}}]}